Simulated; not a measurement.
{"formula": "Pt5CdP", "space_group": "P4/mmm", "property": "plasma frequency and Fermi velocity", "method": {"name": "r²SCAN", "program": "The DFT code and BoltzTraP2 26.3.1", "known_error": "In our tests on 28 metals, its plasma frequencies missed the measured ones by 13% in the median and were mostly too high, most of all in the magnets Fe and FeSn, at 1.7 and 2.6 times the measured."}, "notes": ["BoltzTraP2 interpolated the bands from 1176 irreducible k-points. The sums over the Fermi surface are at 300 K, without spin–orbit coupling. The plasma frequency is Drude's, unscreened. All electrons are taken to have one mean free path λ, which isn't calculated. Correlations that make electrons heavier are left out."], "values": {"plasma_frequency_eV": 4.37, "rms_fermi_velocity_1e5_m_per_s": 5.32, "resistivity_times_mean_free_path_1e-16_ohm_m2": 15.6, "lowest_plasma_frequency_eV": 4.24, "highest_plasma_frequency_eV": 4.44, "resistivity_times_mean_free_path_along_best_axis_1e-16_ohm_m2": 15.6, "resistivity_times_mean_free_path_along_worst_axis_1e-16_ohm_m2": 15.6}, "structure": {"cell": {"a": 3.935, "c": 7.1}, "sites": [["Pt", "1a", 0, 0, 0], ["Pt", "4i", 0, 0.5, 0.2989], ["Cd", "1c", 0.5, 0.5, 0], ["P", "1b", 0, 0, 0.5]], "relaxed_in": "r²SCAN", "starting_structure": "a calculated one from the Materials Project"}, "ground_state": {"method": "r²SCAN", "program": "dft", "energy_above_hull_meV_per_atom": 0, "magnetic_order": "none"}, "notes_on_the_results": {"notes": ["The plasma frequency is 4.44 eV in the ab plane and 4.24 along c, with a root mean square of 4.37.", "The resistivity times λ is 15.6 × 10⁻¹⁶ Ω m² in the ab plane and 15.6 along c, with a harmonic mean of 15.6."]}, "run_times": {"this_property": ["r²SCAN single point with band energies, 2 runs (7 atoms, 384 k-points): 10 s (bands at 75 k-points) and 12 s (bands at 192 k-points) on 4 vCPUs (AMD EPYC).", "r²SCAN single point with band energies, 5 runs (7 atoms, 384 k-points): from 7 s (bands at 320 k-points) to 11 s (bands at 1,176 k-points) on 16 vCPUs (AMD EPYC), summing to 41 s.", "BoltzTraP2, band interpolation and Boltzmann transport, 4 runs (7 atoms, 5 bands): from 9 s (75 irreducible k-points) to 18 s (1,176 irreducible k-points) on 4 vCPUs (AMD EPYC), summing to 50 s.", "Together these used 16 vCPU-minutes."]}}